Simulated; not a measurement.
{"formula": "CuFe2(AsO4)2(OH)2", "space_group": "P-1", "property": "orbital make-up of the electronic states", "method": {"name": "r²SCAN+U (U = 3 eV on Cu and 2.5 eV on Fe), with Löwdin's projections of the states", "program": "our DFT code", "known_error": "In our tests on eleven compounds of Cr to Ni, VASP's U, which acts on other orbitals than our DFT code's, gave the d states 1 to 9 points more of the valence edge, in one made the lowest empty state another band's, and moved the d states' centre up by up to 0.4 eV and the anion's p down by up to 0.6 in the five where those were compared, while another choice of orbitals often changes a share by 10 to 60% of itself."}, "notes": ["Our DFT code projects the states on free atoms' orbitals, made orthogonal by Löwdin's method, and our own script averages over energy, so counts and shares are approximate.", "A shell's centre is the mean energy of the middle 80% of its filled states, over all its element's atoms, and its marks are the means around their 10% and 90% points. Its count includes its share of the bonds, so a formally empty shell has one too.", "What a shell has below the lowest energy that is counted, as in the 2s bands of N, O and F, is left out, so its count can be short.", "Energies are from the valence-band top, and states are counted down to −12 eV, or −17 for As 4s. A shell may have gaps between its marks, so its centre is a mean and needn't be a level. Weight in a distant band can pull a mark far out, and the centre too.", "The U lowers the filled states of the shell that it acts on and raises the empty ones, so these figures depend on its size.", "The shares of the highest filled and the lowest empty state are means over any states that are degenerate with them. Those within 0.3 eV can differ, since a flatter band nearby can outweigh that state.", "The rest of the states lies in shells that aren't named, such as most elements' outer s, or in no orbital, as between the atoms. Most metals' empty p shells aren't projected on, so their neighbours' counts and shares take in part of that weight.", "The remaining notes are on the crystal's structure and ground state.", "In our tests on ten oxides and oxychlorides of divalent Cu, the gap in r²SCAN with a U missed measured ones by 0.4 eV on average, and was from 1.0 too narrow to 0.4 too wide.", "r²SCAN+U can choose the wrong magnetic order, or give one to a crystal that really has none.", "Where Cu is beyond divalent, the gap and the moments can be false: r²SCAN with a U gave both to LaCuO₃, whose films are paramagnetic metals (Wang et al., arXiv:2504.07369, 2025)."], "caution": "The crystal's structure or ground state is in some doubt; see the notes after the results.", "values": {"filled_shells": {"Cu 3d": {"electrons_per_atom": 9.2, "centre_eV": -3.04, "lower_mark_eV": -5.4, "upper_mark_eV": -1.1}, "Fe 3d": {"electrons_per_atom": 5.6, "centre_eV": -5.66, "lower_mark_eV": -7.3, "upper_mark_eV": -1.8}, "H 1s": {"electrons_per_atom": 0.3, "centre_eV": -6.28, "lower_mark_eV": -7.6, "upper_mark_eV": -3.2}, "As 4s": {"electrons_per_atom": 0.5, "centre_eV": -8.94, "lower_mark_eV": -9.2, "upper_mark_eV": -6.0}, "As 4p": {"electrons_per_atom": 1.1, "centre_eV": -4.87, "lower_mark_eV": -6.7, "upper_mark_eV": -2.3}, "O 2p": {"electrons_per_atom": 5.1, "centre_eV": -2.83, "lower_mark_eV": -6.7, "upper_mark_eV": -0.7}}, "shares_within_0.3_eV_of_the_valence_band_top_percent": {"O 2p": 75, "Cu 3d": 16, "Fe 3d": 6, "the rest": 2}, "shares_within_0.3_eV_of_the_conduction_band_bottom_percent": {"Fe 3d": 72, "Cu 3d": 14, "O 2p": 10, "As 4s": 1, "As 4p": 1, "the rest": 2}, "shares_of_the_highest_filled_state_percent": {"O 2p": 80, "Cu 3d": 11, "Fe 3d": 7, "the rest": 2}, "shares_of_the_lowest_empty_state_percent": {"Cu 3d": 55, "Fe 3d": 19, "O 2p": 18, "As 4p": 1, "As 4s": 1, "the rest": 5}}, "structure": {"cell": {"a": 5.134, "b": 5.291, "c": 7.56, "alpha": 102.61, "beta": 104.19, "gamma": 102.41}, "sites": [["Cu", "1a", 0, 0, 0], ["Fe", "2i", 0.2261, 0.5926, 0.224], ["H", "2i", 0.267, 0.3398, 0.8747], ["As", "2i", 0.3182, 0.7925, 0.6908], ["O", "2i", 0.0315, 0.7607, 0.7713], ["O", "2i", 0.123, 0.3343, 0.9382], ["O", "2i", 0.2088, 0.7897, 0.4629], ["O", "2i", 0.4396, 0.5264, 0.7138], ["O", "2i", 0.4429, 0.9143, 0.1709]], "relaxed_in": "r²SCAN+U (U = 3 eV on Cu and 2.5 eV on Fe)", "starting_structure": "a measured one from the Crystallography Open Database"}, "ground_state": {"method": "r²SCAN+U", "program": "our DFT code", "energy_above_hull_meV_per_atom": 0, "magnetic_order": "antiferromagnetic"}, "notes_on_the_results": {"notes": ["The remaining notes are on the crystal's structure and ground state.", "Learned potentials relaxed some other structures of this formula and put them higher, and DFT didn't calculate them, so one may still be lower.", "The electrons with a U may settle in several states, and this is the lowest that a search found in this cell."]}, "run_times": {"this_property": ["Our DFT code, r²SCAN+U single point with density of states (34 atoms, 72 k-points, 576-point k-mesh for the density of states, spin-polarised): 2.5 min on 16 vCPUs (AMD EPYC)."]}}